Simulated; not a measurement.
{"formula": "CePtSn", "space_group": "P-62m", "property": "magnetic ground state among collinear orders", "method": {"name": "r²SCAN", "program": "dft", "known_error": "On compounds of Ce, Yb and the actinides in our tests, it told rightly whether a magnet has a net moment or is an antiferromagnet in 29 of 41, and gave moments to 30 of 43 that have no magnetic order."}, "notes": ["The moments are spins alone, and a site's is that within a sphere whose radius is about 0.4 of its atom's shortest bond.", "The values with spin–orbit coupling rest on a further run, with no atom moved and the spins started along c. All the others leave it out. A small change in Ce's spin doesn't show that the coupling matters little.", "The polarisation is averaged over about 0.1 eV.", "r²SCAN leaves the 4f electron of trivalent Ce at the Fermi level, which can make an insulator a metal. A partly filled 4f shell has several states in r²SCAN, and a calculation can end in one that is up to 0.1 eV per atom above the lowest.", "r²SCAN can give a metal moments that are too large, or that the real one lacks, and can choose the wrong order.", "The moment on Ce is the spin alone, without the orbital moment, which opposes the spin and is usually larger."], "caution": "Some of these results are doubtful; see the notes after them.", "structure": {"cell": {"a": 7.61, "c": 4.169}, "sites": [["Ce", "3f", 0.4138, 0, 0], ["Pt", "1a", 0, 0, 0], ["Pt", "2d", "1/3", "2/3", 0.5], ["Sn", "3g", 0.7496, 0, 0.5]], "relaxed_in": "r²SCAN", "starting_structure": "a calculated one from the Materials Project"}, "values": {"magnetic_order": "ferromagnetic", "kind_of_order_is_decided_in_this_method": false, "net_moment_μB_per_formula_unit": 1.06, "magnetisation_T": 0.18, "site_moments_μB": {"Ce": 0.99}, "spin_polarisation_at_fermi_level_percent": 33, "with_spin_orbit": {"sizes_of_spin_moments_μB": {"Ce": 0.99}, "net_spin_moment_μB_per_formula_unit": 1.1}, "without_it_on_the_same_k_points": {"sizes_of_spin_moments_μB": {"Ce": 1.01}, "net_spin_moment_μB_per_formula_unit": 1.12}, "list_of_orders": [{"order": "parallel spins", "energy_meV_per_magnetic_atom": 0}, {"order": "spins opposed in none of the Ce–Ce pairs at 3.97 Å and all at 4.17 Å", "energy_meV_per_magnetic_atom": 0.6}, {"order": "spins opposed in 2/3 of the Ce–Ce pairs at 3.97 Å and all at 4.17 Å", "energy_meV_per_magnetic_atom": 2.1}, {"order": "spins opposed in 1/3 of the Ce–Ce pairs at 3.97 Å and all at 4.17 Å", "energy_meV_per_magnetic_atom": 2.7}]}, "measured": ["Measurements find no magnetic order, down to 2 K, by magnetic susceptibility (Riecken et al., Zeitschrift für Naturforschung B, 2005).", "Measured on CeSnPt (Pnma): ordered moment 0.84 μB (for Ce, the root mean square of a modulated moment, at 2 K, by neutron diffraction, on a single crystal)."], "ground_state": {"method": "r²SCAN", "program": "dft", "energy_above_hull_meV_per_atom": 0}, "notes_on_the_results": {"notes": ["By their coarse meshes of k-points, the list's energies can be several meV off.", "The magnetic order is undecided, since the lowest states are too close to rank with confidence. One of them has opposed spins and no net moment, and the values are for another.", "This is the lowest state found from nine collinear starts. The list's distances and energies, per Ce, are from rougher runs with fewer k-points, on the structure relaxed from parallel spins. With the full k-points, and relaxed only where that promised a gain, the best other state lies 1.5 meV per Ce higher. The list leaves out further states, from +2.9 up.", "Spin–orbit coupling takes the ground state's density of states at the Fermi level from 0.32 to 0.39 per eV per atom."]}}